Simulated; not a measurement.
{"formula": "MnIn(BF4)2", "space_group": "P-3m1", "property": "orbital make-up of the electronic states", "method": {"name": "r²SCAN+U (U = 1.7 eV on Mn), with Löwdin's projections of the states", "program": "our DFT code", "known_error": "In our tests on eleven compounds of Cr to Ni, VASP's U, which acts on other orbitals than our DFT code's, gave the d states 1 to 9 points more of the valence edge, in one made the lowest empty state another band's, and moved the d states' centre up by up to 0.4 eV and the anion's p down by up to 0.6 in the five where those were compared, while another choice of orbitals often changes a share by 10 to 60% of itself."}, "notes": ["Our DFT code projects the states on free atoms' orbitals, made orthogonal by Löwdin's method, and our own script averages over energy, so counts and shares are approximate.", "A shell's centre is the mean energy of the middle 80% of its filled states, over all its element's atoms, and its marks are the means around their 10% and 90% points. Its count includes its share of the bonds, so a formally empty shell has one too.", "Energies are from the valence-band top, and states are counted down to −12 eV, or −17 for In 5s. A shell may have gaps between its marks, so its centre is a mean and needn't be a level. Weight in a distant band can pull a mark far out, and the centre too.", "The U lowers the filled states of the shell that it acts on and raises the empty ones, so these figures depend on its size.", "The shares of the highest filled and the lowest empty state are means over any states that are degenerate with them. Those within 0.3 eV can differ, since a flatter band nearby can outweigh that state.", "The rest of the states lies in shells that aren't named, such as most elements' outer s, or in no orbital, as between the atoms. At the lowest empty state it is so large that the named shells are a poor description. Most metals' empty p shells aren't projected on, so their neighbours' counts and shares take in part of that weight.", "These states are calculated without spin–orbit coupling, which would split In 5p.", "The remaining notes are on the crystal's structure and ground state.", "In our tests on five chlorides and bromides, the gap in r²SCAN with a U was up to 1.5 eV too narrow. We have tested no fluoride, whose gap may be several eV too narrow.", "r²SCAN+U can choose the wrong magnetic order, or give one to a crystal that really has none."], "caution": "Some of these results are doubtful; see the notes after them.", "values": {"filled_shells": {"Mn 3d": {"electrons_per_atom": 5.2, "centre_eV": -5.16, "lower_mark_eV": -6.9, "upper_mark_eV": -4.3}, "In 5s": {"electrons_per_atom": 1.9, "centre_eV": -4.99, "lower_mark_eV": -7.5, "upper_mark_eV": -4.1}, "In 5p": {"electrons_per_atom": 0.8, "centre_eV": -2.27, "lower_mark_eV": -8.2, "upper_mark_eV": -0.2}, "B 2p": {"electrons_per_atom": 0.8, "centre_eV": -10.6, "lower_mark_eV": -11.3, "upper_mark_eV": -8.9}, "F 2p": {"electrons_per_atom": 5.2, "centre_eV": -8.1, "lower_mark_eV": -10.8, "upper_mark_eV": -6.5}}, "shares_within_0.3_eV_of_the_valence_band_top_percent": {"In 5p": 83, "Mn 3d": 5, "F 2p": 5, "In 5s": 1, "B 2p": 1, "the rest": 6}, "shares_within_0.3_eV_of_the_conduction_band_bottom_percent": {"In 5p": 51, "F 2p": 6, "Mn 3d": 3, "B 2p": 2, "the rest": 38}, "shares_of_the_highest_filled_state_percent": {"In 5p": 89, "F 2p": 6, "B 2p": 1, "the rest": 4}, "shares_of_the_lowest_empty_state_percent": {"In 5p": 48, "F 2p": 5, "Mn 3d": 3, "B 2p": 2, "the rest": 42}}, "structure": {"cell": {"a": 5.949, "c": 6.267}, "sites": [["Mn", "1a", 0, 0, 0], ["In", "1b", 0, 0, 0.5], ["B", "2d", "1/3", "2/3", 0.206], ["F", "2d", "1/3", "2/3", 0.426], ["F", "6i", 0.2053, 0.7947, 0.1276]], "relaxed_in": "r²SCAN+U (U = 1.7 eV on Mn)", "starting_structure": "a calculated one from the Alexandria database"}, "ground_state": {"method": "r²SCAN+U", "program": "our DFT code", "energy_above_hull_meV_per_atom": 179, "magnetic_order": "antiferromagnetic"}, "notes_on_the_results": {"notes": ["What a shell has below the lowest energy that is counted, as in the 2s bands of N, O and F, is left out, so its count can be short. That limit may run through a band here, so the marks and centres of B 2p and F 2p may depend on it.", "The remaining notes are on the crystal's structure and ground state.", "The electrons with a U may settle in several states, and this is the lowest that a search found in this cell."]}, "run_times": {"this_property": ["Our DFT code, r²SCAN+U single point with density of states (24 atoms, 75 k-points, 540-point k-mesh for the density of states, spin-polarised): 1.8 min on 16 vCPUs (AMD EPYC)."]}}